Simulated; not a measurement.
{"formula": "MgZnSi2P4", "space_group": "I-4", "property": "core-level binding energy in X-ray photoemission", "of": {"line": "Mg 2p3/2"}, "method": {"name": "HSE06 without the valence electrons' spin–orbit coupling, with a core electron taken out of one atom in a supercell of 64 atoms, and the valence electrons relaxed (ΔSCF)", "program": "dft", "known_error": "In our tests without moments, this calculation in HSE06 missed 25 measured lines of B to Ti by 0.45 eV on average, mostly on the low side."}, "notes": ["The hole leaves the supercell charged. The DFT code adds 0.22 eV for its periodic images, with the electrons' permittivity of 8.6 to 8.7 that it gives in r²SCAN.", "Counted from the valence band's top, an energy tells as much of that top as of the atom's charge, and a spectrum that is counted from the Fermi level would lie higher.", "The energies are the calculation's own, with no measured line to set their scale. In the supercell, the DFT code's search for a lower state of the electrons was off. Satellites, vibrations and surfaces are left out.", "The remaining notes are on the crystal's structure and ground state.", "The gap in r²SCAN is typically 20 to 30% too narrow, by our tests."], "structure": {"cell": {"a": 5.525, "c": 10.435}, "sites": [["Mg", "2a", 0, 0, 0], ["Zn", "2c", 0, 0.5, 0.25], ["Si", "2b", 0, 0, 0.5], ["Si", "2d", 0, 0.5, 0.75], ["P", "8g", 0.2201, 0.2413, 0.6289]], "relaxed_in": "r²SCAN", "starting_structure": "a calculated one from the Open Quantum Materials Database"}, "values": {"binding_energy_from_the_valence_band_top_eV": 48.65, "counted_from": "the valence band's top"}, "ground_state": {"method": "r²SCAN", "program": "dft", "energy_above_hull_meV_per_atom": 16, "magnetic_order": "none"}, "notes_on_the_results": {"notes": ["The same calculation in plain r²SCAN gives 50.30 eV. Part of that difference is the core's own, and alike in all of the element's crystals."]}, "run_times": {"this_property": ["HSE06 single point (8 atoms, 72 k-points): 11 s on 16 vCPUs (AMD EPYC).", "r²SCAN DFPT permittivity and Born charges with their ground state (8 atoms, 128 k-points, 128-point k-mesh for the density and further k-points of its own for the field's response): 13 s on 16 vCPUs (AMD EPYC).", "pydefect, image-charge correction: 2 s on 4 vCPUs (AMD EPYC).", "HSE06 ΔSCF core-level binding energy from a ground state and a spin-polarised core-hole run (64 atoms, 9 k-points): 24 min on 32 vCPUs (AMD EPYC).", "r²SCAN single point (8 atoms, 72 k-points): 3 s on 4 vCPUs (AMD EPYC).", "r²SCAN ΔSCF core-level binding energy from a ground state and a spin-polarised core-hole run (64 atoms, 9 k-points): 42 s on 16 vCPUs (AMD EPYC).", "Together these used 13 vCPU-hours."]}}